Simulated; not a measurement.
{"property": "core-level binding energies and their shifts (XPS)", "surface": "bare Ir(111)", "species": "HCl (hydrogen chloride), after a reaction on the surface. It is split into Cl (bonded to the surface's Ir) and H (bonded to the surface's Ir). Within the adsorbate 1 Cl–H bond opened.", "series": ["Core levels of the products of the adsorption of the hydrides of Si, P, S and Cl on bare Ir(111), changing the element", "Core levels of the products of the adsorption of the hydrogen halides on bare Ir(111), changing the halogen", "Core levels of the products of the adsorption of chlorinating gases on bare Ir(111), changing the gas", "Core levels of the products of the adsorption of HCl on the close-packed faces of bare metals, changing the metal"], "slab": "The slab was cut from the bulk crystal, with 4 atomic layers. The lowest 2 are held at the bulk's places. Here its cell has 64 Ir, Cl and H in all, on 1.02 nm², which makes 0.98 of the added species per nm².", "definition": "A binding energy is the energy that takes one electron out of that atom's core shell, with the other electrons relaxed and the nuclei held, as in the main line of an X-ray photoelectron spectrum (XPS). It counts from the Fermi level. For a shift from a gas, the clean face's work function is added. A shift is this line less the other, so that a positive one is a higher binding energy. Its initial-state part is the change in the depth of the shell's Kohn–Sham level without a hole, and its final-state part is the rest, which is negative where the hole is better screened. Satellites, multiplets and vibrations are left out.", "method": "Plane-wave PAW DFT in VASP 6.6.1, in r²SCAN, RPBE and PBEsol, all on that one structure, with a cutoff of 450 eV, real-space projectors, Gaussian smearing of 0.15 eV, a shifted 3×3 mesh, and the Coulomb kernel cut off across the vacuum. The PAW files are Ir, Cl_GW and H. Each energy is the difference of two self-consistent total energies, with and without the hole (ΔSCF). The hole is spherical and has no spin, and the rest of the core is frozen. The runs have no spin. The electron goes to the Fermi level. Our own classical correction, for a charge and its mirror image with the calculated dipole, takes out the repulsion of the hole's periodic images. Charges are Bader's, from critic2, and count the hole's own. They're only a rough guide to a shift, since a hole makes its atom's basin swell, and the border between two atoms of one element moves easily. So a species' gain of Bader electrons overstates what the hole draws from the slab, most of all where its atom is bonded to the surface. A bond here is a distance within about 0.4 Å of the sum of two covalent radii.", "scale": "The calculation gives only differences, so each functional is made to match one measured line of each element, which no shift depends on: Cl 2p3/2 at 207.39 eV in HCl gas (as given by Beach, 1985); Ir 4f7/2 at 60.8 eV from the Fermi level in iridium (as given by the X-Ray Data Booklet).", "known_errors": "Our lab check was on faces of metals, clean and with atoms or small molecules. r²SCAN missed 19 measured shifts of the substrate's own top atoms by 0.07 eV on average, or 20% of their mean size (RPBE by 0.06 eV and PBEsol by 0.06 eV), and by 0.1 at most, and had the right sign in 15 of the 15 of 0.2 eV or more. It missed 34 binding energies by 0.20 eV on average, or 0.05% (RPBE by 0.26 eV and PBEsol by 0.27 eV), and by 0.7 at most. In a change of those from one species or surface to another it missed by 0.29 eV, or 23% of the changes' mean size. That met our own marks. On the molecules by which we chose the PAW files, r²SCAN's shifts differed on average from those of all-electron PySCF, whose whole core relaxes, by 0.09 eV for Cl (3%; 7 molecules; 0.03 eV in the final-state part alone). No all-electron calculation has tested the frozen core of Ir. In tests on Al, Cu or Ru, a line moved by 0.02 eV on average and 0.07 at most with the holes twice as far apart, at the same coverage (6 holes, in PBEsol); by 0.01 eV on average and 0.02 at most with a finer k-mesh (6 holes, in PBEsol); by 0.04 eV on average and 0.14 at most with a cutoff of 600 eV and exact projectors (6 holes, in r²SCAN). At the top of a tall species the holes' distance moved one by 0.11 eV. No thicker slab of a metal was tested. No shift of a surface species from a free molecule was checked against measurements, and such a one also has the error of the face's vacuum level. The lines are for this coverage, and include the field of the species in the other cells. In three PBEsol tests outside metals, a quarter of the coverage moved a line by 0.14 to 0.37 eV, or 14 to 27% of the species' change to the vacuum level. A line also depends on its structure: bonds 0.02 Å shorter moved one molecule's Hf 4f by 0.22 eV.", "substrate": {"about": "Its own lines are of a hole in a supercell of 64 atoms of the bulk crystal, at the slab's calculated lattice. The scales' crystals have lattices of their own, so even a pure metal's line can differ a little from the one that sets its scale.", "binding_energy_eV": {"Ir 4f7/2": {"r²SCAN": 60.81, "RPBE": 60.81, "PBEsol": 60.81}}, "clean_face's_work_function_eV": {"r²SCAN": 5.56, "RPBE": 5.35, "PBEsol": 5.64}, "work_function_with_the_species_in_r²SCAN_eV": 5.36}, "lines": [{"line": "Cl 2p3/2", "atom": "Cl1", "which_is": "Cl, bonded to 3 Ir of the surface", "atoms_like_it_with_itself": 1, "bond_lengths_ang": {"surface Ir": [2.48, 2.48, 2.48]}, "height_over_the_clean_face's_outermost_heavy_atom_ang": 1.9, "binding_energy_eV": {"r²SCAN": 198.8, "RPBE": 198.89, "PBEsol": 198.94}, "shifts": [{"from": "free HCl's Cl bonded to H", "eV": {"r²SCAN": -3.03, "RPBE": -3.15, "PBEsol": -2.81}, "initial-state_part_in_r²SCAN_eV": 1.78, "final-state_part_in_r²SCAN_eV": -4.81}], "in_r²SCAN": {"bader_charge_without_and_with_the_hole_e": [-0.35, 0.01], "species'_gain_of_bader_electrons_with_the_hole": 0.64, "correction_for_the_hole's_images_already_included_eV": -0.01}}, {"line": "Ir 4f7/2", "atom": "Ir2", "which_is": "surface Ir bonded to 9 Ir, and to Cl of the species", "atoms_like_it_with_itself": 3, "bond_lengths_ang": {"Ir": "2.63 to 2.80", "species Cl": [2.48]}, "height_over_the_clean_face's_outermost_heavy_atom_ang": 0.0, "binding_energy_eV": {"r²SCAN": 60.45, "RPBE": 60.45, "PBEsol": 60.47}, "shifts": [{"from": "the substrate's own line", "eV": {"r²SCAN": -0.36, "RPBE": -0.36, "PBEsol": -0.34}, "initial-state_part_in_r²SCAN_eV": -0.36, "final-state_part_in_r²SCAN_eV": 0.0}], "in_r²SCAN": {"bader_charge_without_and_with_the_hole_e": [0.04, -0.11], "correction_for_the_hole's_images_already_included_eV": 0.0}}, {"line": "Ir 4f7/2", "atom": "Ir3", "which_is": "surface Ir bonded to H and 9 Ir", "atoms_like_it_with_itself": 1, "bond_lengths_ang": {"H": [1.59], "Ir": "2.70 to 2.74"}, "height_over_the_clean_face's_outermost_heavy_atom_ang": 0.1, "binding_energy_eV": {"r²SCAN": 60.56, "RPBE": 60.56, "PBEsol": 60.54}, "shifts": [{"from": "the substrate's own line", "eV": {"r²SCAN": -0.25, "RPBE": -0.25, "PBEsol": -0.27}, "initial-state_part_in_r²SCAN_eV": -0.41, "final-state_part_in_r²SCAN_eV": 0.16}], "in_r²SCAN": {"bader_charge_without_and_with_the_hole_e": [-0.03, -0.22], "correction_for_the_hole's_images_already_included_eV": 0.0}}], "agreement_of_the_functionals": {"shifts_whose_sign_they_agree_on": 3, "shifts_whose_sign_they_disagree_on": 0, "their_mean_span": "0.13 eV, or 11% of the shifts' mean size"}, "clean_face's_top_atoms'_binding_energies_in_r²SCAN_eV": ["Ir bonded to 9 Ir, 0.0 Å deep: 60.34", "Ir bonded to 12 Ir, 2.2 Å deep: 60.96"], "structure": {"about": "In Å, with z along the outward normal. The atoms with lines are numbered, and the rest of the species and the slab's nearest atoms follow.", "cell_ang": [[10.844, 0.0, 0.0], [-5.422, 9.391, 0.0], [0.0, 0.0, 19.0]], "atoms": ["Cl1 0.00 0.00 0.00", "Ir2 -1.41 0.81 -1.88", "Ir3 -1.37 -3.93 -1.83", "H -1.36 -3.91 -0.24", "Ir 0.00 -1.60 -1.89", "Ir 1.40 0.80 -1.88", "Ir -2.69 1.55 -4.05", "Ir -2.72 3.14 -1.91", "Ir -4.09 0.78 -1.91", "Ir -2.72 -6.26 -1.91", "Ir -4.08 -3.92 -1.91", "Ir 0.00 -6.27 -1.91", "Ir -1.36 -0.79 -4.08", "Ir -0.01 -3.12 -4.04", "Ir 0.00 1.56 -4.08", "Ir -1.36 -5.47 -4.08", "Ir -2.71 -3.14 -4.07", "Ir 1.37 -3.93 -1.91", "Ir -0.01 3.16 -1.91", "Ir -2.75 -1.57 -1.91"]}, "run_times": ["the ground state of a slab in VASP, in PBEsol and then RPBE and then r²SCAN (66 atoms): 2,953 s on 16 vCPUs (AMD EPYC).", "a core hole of a slab in VASP, in PBEsol and then RPBE and then r²SCAN, 3 runs (66 atoms): 1,605 to 2,455 s each on 16 vCPUs (AMD EPYC, Intel Xeon)."]}